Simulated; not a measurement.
{"formula": "Ba3RhIn", "space_group": "C2/m", "property": "electric field gradients and quadrupole couplings", "method": {"name": "r²SCAN", "program": "dft", "known_error": "In our tests on 74 crystals, 83 quadrupole couplings of various elements lay typically 10% from the measured ones, and within 25% four times in five, though small ones can be far off."}, "notes": ["The gradients are for atoms at rest. Vzz is the tensor's principal value of largest size. A coupling is the size of eQVzz/h, for the isotope's tabulated quadrupole moment Q (Stone, IAEA, INDC(NDS)-0833, 2021). A site's number counts its element's sites in the structure's order.", "Spin–orbit coupling is left out, which can move the gradients at and beside In. In our tests it moved some heavy elements' by next to nothing, and Bi's in Bi₂Se₃ by over half."], "caution": "Some of these results are doubtful; see the notes after them.", "values": {"sites": {"Ba1": {"Vzz_1e21_V_per_m2": -2.0, "asymmetry": 0.98, "isotope": "137Ba", "quadrupole_coupling_size_MHz": 11.4, "highest_NQR_line_MHz": 6.55}, "Ba2": {"Vzz_1e21_V_per_m2": 5.91, "asymmetry": 0.45, "isotope": "137Ba", "quadrupole_coupling_size_MHz": 33.7, "highest_NQR_line_MHz": 17.4}, "Ba3": {"Vzz_1e21_V_per_m2": 8.08, "asymmetry": 0.42, "isotope": "137Ba", "quadrupole_coupling_size_MHz": 46.1, "highest_NQR_line_MHz": 23.7}, "Rh": {"Vzz_1e21_V_per_m2": 4.48, "asymmetry": 0.29}, "In": {"Vzz_1e21_V_per_m2": -7.98, "asymmetry": 0.61, "Vzz_axis": "towards a neighbouring In", "isotope": "115In", "quadrupole_coupling_size_MHz": 149, "highest_NQR_line_MHz": 24.0}}}, "structure": {"cell": {"a": 13.895, "b": 6.202, "c": 9.622, "beta": 108.16}, "sites": [["Ba", "4i", 0.0885, 0, 0.2181], ["Ba", "4i", 0.175, 0, 0.6526], ["Ba", "4i", 0.3702, 0, 0.0979], ["Rh", "4i", 0.1399, 0, 0.9408], ["In", "4i", 0.4127, 0, 0.5477]], "relaxed_in": "r²SCAN", "starting_structure": "a calculated one from the Alexandria database"}, "ground_state": {"method": "r²SCAN", "program": "dft", "energy_above_hull_meV_per_atom": 39, "magnetic_order": "none"}, "notes_on_the_results": {"notes": ["By Löwdin's projections, In's p orbital along the axis of Vzz holds 0.81 electrons, and the two across it 0.73 each on average. These counts move charge from anions to cations, so they compare only between sites with like neighbours, and to about 0.03 electron. In our tests an imbalance of under 0.2 electron followed the gradient poorly.", "At Ba1, Ba2, Ba3 and Rh, a coarser mesh of k-points may change the gradient by up to a quarter, or by 0.04 × 10²¹ V/m² where it is small.", "Where the asymmetry is near 1, Vzz's sign and axis say little."]}, "run_times": {"this_property": ["r²SCAN single point with electric field gradients, 2 runs (10 atoms): 25 s (480 k-points) and 32 s (1,080 k-points) on 16 vCPUs (AMD EPYC).", "r²SCAN single point (10 atoms, 240 k-points): 17 s on 16 vCPUs (AMD EPYC).", "Together these used 20 vCPU-minutes."]}}